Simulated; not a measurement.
{"formula": "Ca2BiIrO6", "space_group": "R-3", "property": "relaxed structure and formation energy", "method": {"name": "r²SCAN", "program": "dft", "known_error": "On oxides and halides in our tests, it missed measured formation enthalpies by 0.07 eV per atom and volumes by 1% on average. Its competing phases and elements may have used any of our builds. Put on one zero, their energies agreed within 0.13 meV per atom in nine of ten, but about one magnetic run in fifty ended in another state."}, "notes": ["A learned potential took the relaxation's first steps, and DFT finished it. No distortion of lower symmetry was looked for, except any that an order of spins or orbitals brings, so the crystal may be unstable against one.", "The values with spin–orbit coupling rest on a further run, with no atom moved and the spins started along c. All the others leave it out. In our tests on four compounds of Pb, formation energies lay 0.12 eV per atom below measured enthalpies on average without the coupling, and 0.03 below with it.", "The hull is built from a list of measured and predicted phases of these elements, in the same method. Most of those were relaxed by a learned potential and then loosely by DFT, which in a few left the potential's cell as it was.", "In our tests the cohesive energies of 22 transition metals missed by 0.4 eV per atom on average, and a compound carries its elements' errors in proportion.", "Without spin–orbit coupling, which lowers free atoms of Tl, Pb, Bi and Po, the cohesive energy is too high.", "The formation energy is relative to fcc Ca, rhombohedral Bi, fcc Ir and O₂ molecules.", "Our list of phases has no other structure of this formula, so none was compared.", "Its gap is called direct or indirect in the zone of the magnetic cell, which is twice as large as the crystal's primitive cell and folds its bands.", "The magnetic orders were compared without spin–orbit coupling, which is strong on Ir, and can change which is lowest.", "r²SCAN can choose the wrong magnetic order, or give one to a crystal that really has none."], "caution": "Some of these results are doubtful; see the notes after them.", "values": {"formation_energy_eV_per_atom": -1.892, "energy_above_hull_meV_per_atom": 100, "cohesive_energy_eV_per_atom": 4.95, "band_gap_eV": 0.05, "gap_is_direct": false, "least_direct_gap_eV": 0.3, "density_g_per_cm3": 7.09, "volume_Å3_per_atom": 13.52, "magnetic_order": "antiferromagnetic", "kind_of_order_is_decided_in_this_method": true, "net_moment_μB_per_formula_unit": 0.0, "formation_energy_with_spin_orbit_eV_per_atom": -1.859, "band_gap_with_spin_orbit_eV": 0.0, "dimensions_of_bonding": 3, "is_polar": false, "nearest_neighbours_Å": {"Ir–O": 1.98, "Bi–O": 2.32, "Ca–O": 2.32}, "neighbours": {"Ca": "6 O (3 at 2.32 and 3 at 2.50 Å) [3 more O at 3.30 Å]", "Bi": "6 O at 2.32 Å [BiO₆ octahedron, angles 81 to 99°]", "Ir": "6 O at 1.98 Å [IrO₆ octahedron]", "O": "1 Ir at 1.98 Å, 2 Ca at 2.32 and 2.50 Å and 1 Bi at 2.32 Å"}, "shortest_distances_of_other_pairs_Å": {"Ca–Ir": 3.05, "Ca–Bi": 3.49, "Ca–Ca": 3.75}, "lowest_mixture_of_other_formulas": [{"formula": "Ca5Ir3O12", "space_group": "P-62m", "share_of_atoms": 0.5, "formation_energy_eV_per_atom": -2.159, "structure_is_from": "OQMD"}, {"formula": "Bi2O3", "space_group": "P2_1/c", "share_of_atoms": 0.25, "formation_energy_eV_per_atom": -1.284, "structure_is_from": "the Materials Project"}, {"formula": "Ca3IrO6", "space_group": "R-3", "share_of_atoms": 0.25, "formation_energy_eV_per_atom": -2.364, "structure_is_from": "OQMD"}], "energy_above_that_mixture_meV_per_atom": 100}, "structure": {"cell": {"a": 5.881, "c": 13.542}, "sites": [["Ca", "6c", 0, 0, 0.2749], ["Bi", "3a", 0, 0, 0], ["Ir", "3b", 0, 0, 0.5], ["O", "18f", 0.0329, 0.2898, 0.584]], "relaxed_in": "r²SCAN", "before_relaxation": {"source": "a calculated one, made by putting other elements into a structure from the Materials Project or the Crystallography Open Database and relaxing it with the learned potential PET-OMat", "space_group": "R-3", "cell": {"a": 5.923, "c": 13.866}, "sites": [["Ca", "6c", 0, 0, 0.2767], ["Bi", "3a", 0, 0, 0], ["Ir", "3b", 0, 0, 0.5], ["O", "18f", 0.031, 0.2878, 0.5847]]}}, "notes_on_the_results": {"notes": ["Through its 6 O, Ca shares a face with 1 Ir, edges with 3 Ca and 3 Bi, and corners with 3 Ir. Through its 6 O, Bi shares edges with 6 Ca, and corners with 6 Ir. Through its 6 O, Ir shares faces with 2 Ca, and corners with 6 Ca and 6 Bi.", "The Ir ions lie on a symmetry axis and, by a rough count from the net moment, may have their d level partly filled. Uniform strains that split it led to no clearly lower state, but no run started from a Jahn–Teller distortion that alternates from ion to ion. So r²SCAN could have missed a gap that needs such a distortion, or an order of the orbitals or charges.", "With spin–orbit coupling it has no gap, as the valence and conduction bands overlap by at least 0.30 eV.", "Without a U, the gap in r²SCAN of a compound with moments on an open d shell can be several times too narrow.", "Spin–orbit coupling takes its largest spin moment from 0.77 to 0.53 μB."]}, "run_times": {"relaxation_and_ground_state": ["r²SCAN single point, 5 runs (spin-polarised): from 5 s (10 atoms, 4×4×4 k-mesh) to 54 s (20 atoms, 392 k-points) on 4 vCPUs, summing to 82 s.", "r²SCAN single point, 4 runs (spin-polarised): from 3 s to 4 s (both of those: 20 atoms, 108 k-points, light settings) on one H100 GPU, summing to 14 s.", "r²SCAN single point (20 atoms, 392 k-points, spin-polarised): 51 s on 16 vCPUs (AMD EPYC).", "r²SCAN relaxation, 3 runs (spin-polarised): from 10 s (10 atoms, 7×7×7 k-mesh, 6 steps) to 33 s (20 atoms, 150 k-points, 9 steps) on 16 vCPUs (AMD EPYC), summing to 55 s.", "r²SCAN single point, 4 runs (light settings): from 8 s (10 atoms, 6×6×6 k-mesh) to 23 s (20 atoms, 108 k-points, spin-polarised) on 4 vCPUs, summing to 53 s.", "r²SCAN single point with band energies (20 atoms, 392 k-points, bands at 149 k-points, spin-polarised): 54 s on 16 vCPUs (AMD EPYC).", "r²SCAN single point with band energies, 2 runs (20 atoms, spin-polarised): 83 s (108 k-points, bands at 12 k-points) and 88 s (392 k-points, bands at 33 k-points) on 4 vCPUs.", "r²SCAN+SOC single point with band energies (20 atoms, 108 k-points, bands at 12 k-points): 12 s on one H100 GPU.", "Together these used 63 vCPU-minutes and 26 s of an H100."]}}